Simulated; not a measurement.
{"formula": "Ca2CuN2", "space_group": "I4/mmm", "property": "magnetic ground state among collinear orders", "method": {"name": "r²SCAN", "program": "dft", "known_error": "On metals with no moment on V to Ni or in an f shell in our tests, it told rightly whether a magnet has a net moment or is an antiferromagnet in 4 of 7, gave moments to 7 of 18 that have no magnetic order, and made weak magnets' moments several times too large. Its competing phases and elements may have used any of our builds. Put on one zero, their energies agreed within 0.13 meV per atom in nine of ten, but about one magnetic run in fifty ended in another state."}, "notes": ["The moments are spins alone, and a site's is that within a sphere whose radius is about 0.4 of its atom's shortest bond.", "r²SCAN can give a metal moments that are too large, or that the real one lacks, and can choose the wrong order."], "caution": "Some of these results are doubtful; see the notes after them.", "structure": {"cell": {"a": 3.542, "c": 12.278}, "sites": [["Ca", "4e", 0, 0, 0.3436], ["Cu", "2a", 0, 0, 0], ["N", "4e", 0, 0, 0.1459]], "relaxed_in": "r²SCAN", "starting_structure": "a calculated one from the Alexandria database"}, "values": {"magnetic_order": "ferromagnetic", "kind_of_order_is_decided_in_this_method": false, "net_moment_μB_per_formula_unit": 0.97, "magnetisation_T": 0.15, "site_moments_μB": {"Cu": 0.27, "N": 0.26}, "spin_polarisation_at_fermi_level_percent": -80, "list_of_orders": [{"order": "parallel spins", "energy_meV_per_magnetic_atom": 0}, {"order": "spins opposed in half of the Cu–Cu pairs at 3.54 Å, half at 5.01 Å and half at 6.63 Å", "energy_meV_per_magnetic_atom": 2.6}, {"order": "spins opposed in all of the Cu–Cu pairs at 3.54 Å, none at 5.01 Å and half at 6.63 Å", "energy_meV_per_magnetic_atom": 5.1}, {"order": "spins opposed in half of the Cu–Cu pairs at 3.54 Å, all at 5.01 Å and half at 6.63 Å", "energy_meV_per_magnetic_atom": 11.6}]}, "ground_state": {"method": "r²SCAN", "program": "dft", "energy_above_hull_meV_per_atom": 31}, "notes_on_the_results": {"notes": ["By their coarse meshes of k-points, the list's energies can be several meV off.", "The polarisation is averaged over about 0.1 eV, and is negative since it favours the minority spin.", "The magnetic order is undecided, since the lowest states are too close to rank with confidence. One of them has opposed spins and no net moment, and the values are for another.", "This is the lowest state found from ten collinear starts. The list's distances and energies, per Cu, are from rougher runs with fewer k-points, on the structure relaxed from parallel spins. With the two compared states relaxed and with the full k-points, the best other state lies 1.0 meV per Cu higher. The list leaves out further states, from +11.7 up.", "It isn't a half-metal: the majority spin has a gap of 1.51 eV, but the Fermi level lies 0.10 eV below it."]}}